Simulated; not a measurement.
{"formula": "ZrTiCS", "space_group": "P-3m1", "property": "Bader charges", "method": {"name": "r²SCAN, with Bader's analysis of the density", "program": "our DFT code", "known_error": "In our tests on over 100 crystals, our DFT code's and VASP's mean charges of an element differed by 0.01 e in the median, and by about 0.3 e at most, in perchlorates, where our DFT code's match a calculation with all the electrons."}, "notes": ["Sites are numbered by element in the order of the structure's list, and are given only where an element's atoms differ by 0.05 e or more.", "A Bader charge is not an oxidation state: in a salt it's usually smaller, and in an alloy it also counts how the atoms share the space.", "Our own script averages the atoms' charges, and gives any maximum of the density on a bond between two like atoms of a non-metal or metalloid to those atoms.", "Electrons between the atoms, as in an electride, count as an atom's unless the density has a maximum there."], "structure": {"cell": {"a": 3.325, "c": 11.705}, "sites": [["Zr", "2d", "1/3", "2/3", 0.1075], ["Ti", "2d", "1/3", "2/3", 0.4082], ["C", "1a", 0, 0, 0], ["C", "1b", 0, 0, 0.5], ["S", "2d", "1/3", "2/3", 0.7348]], "relaxed_in": "r²SCAN", "starting_structure": "a calculated one from the Open Quantum Materials Database"}, "values": {"mean_charges_e": {"Zr": 1.81, "Ti": 1.65, "C": -2.11, "S": -1.35}, "charges_of_unlike_sites_e": {"C1": -2.19, "C2": -2.03}, "mean_basin_volumes_Å3": {"Zr": 12.3, "Ti": 9.1, "C": 14.3, "S": 20.3}}, "ground_state": {"method": "r²SCAN", "program": "our DFT code", "energy_above_hull_meV_per_atom": 35, "magnetic_order": "none"}, "run_times": {"this_property": ["Our DFT code, r²SCAN single point with Bader charges (8 atoms, 972 k-points): 14 s on 4 vCPUs (AMD EPYC)."]}}